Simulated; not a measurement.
{"formula": "V2Pd5Pt5", "space_group": "C2/m", "property": "magnetic ground state among collinear orders", "method": {"name": "r²SCAN", "program": "dft", "known_error": "On metals of V to Ni other than oxides and halides in our tests, it told rightly whether a magnet has a net moment or is an antiferromagnet in 82 of 96, made strong magnets' net moments 14% too large on average, and gave moments to 13 of 22 that have no magnetic order. Its competing phases and elements may have used any of our builds. Put on one zero, their energies agreed within 0.13 meV per atom in nine of ten, but about one magnetic run in fifty ended in another state."}, "notes": ["The moments are spins alone, and a site's is that within a sphere whose radius is about 0.4 of its atom's shortest bond.", "A label such as Pd3 counts that element's sites, in the structure's order.", "The values with spin–orbit coupling rest on a further run, with no atom moved and the spins started along c. All the others leave it out.", "Plain r²SCAN's moments in the antiferromagnetic metals that we tested were about right where the measured ones are large, but 1 to 2 μB too high where those are about 2 μB or less. Plain r²SCAN also gives moments, small or large, to many metals that have no magnetic order."], "caution": "Some of these results are doubtful; see the notes after them.", "values": {"magnetic_order": "antiferromagnetic", "kind_of_order_is_decided_in_this_method": true, "net_moment_μB_per_formula_unit": 0.0, "site_moments_μB": {"V": [1.2, -1.2], "Pd3": [0.05, -0.05], "Pt2": [0.05, -0.05], "Pt3": [0.03, -0.03]}, "with_spin_orbit": {"sizes_of_spin_moments_μB": {"V": 1.2}}, "without_it_on_the_same_k_points": {"sizes_of_spin_moments_μB": {"V": 1.21}}, "list_of_orders": [{"order": "the ground state's order (spins opposed in all of the V–V pairs at 3.86 Å, all at 4.03 Å and none at 5.44 Å)", "energy_meV_per_magnetic_atom": -20}, {"order": "spins opposed in all of the V–V pairs at 3.86 Å, none at 4.03 Å and none at 5.44 Å", "energy_meV_per_magnetic_atom": -17.3}, {"order": "spins opposed in all of the V–V pairs at 3.86 Å, all at 4.03 Å and all at 5.44 Å", "energy_meV_per_magnetic_atom": -7.6}, {"order": "spins opposed in all of the V–V pairs at 3.86 Å, none at 4.03 Å and all at 5.44 Å", "energy_meV_per_magnetic_atom": -4.3}, {"order": "parallel spins", "energy_meV_per_magnetic_atom": 0}]}, "structure": {"cell": {"a": 11.656, "b": 3.861, "c": 8.757, "beta": 116.15}, "sites": [["V", "4i", 0.0856, 0, 0.7578], ["Pd", "2a", 0, 0, 0], ["Pd", "4i", 0.1642, 0, 0.5006], ["Pd", "4i", 0.2554, 0, 0.2531], ["Pt", "2d", 0, 0.5, 0.5], ["Pt", "4i", 0.3322, 0, -0.0003], ["Pt", "4i", 0.4249, 0, 0.7485]], "relaxed_in": "r²SCAN", "starting_structure": "a calculated one from the Alexandria database"}, "ground_state": {"method": "r²SCAN", "program": "dft", "energy_above_hull_meV_per_atom": 1}, "notes_on_the_results": {"notes": ["By their coarse meshes of k-points, the list's energies can be several meV off.", "Spins are opposed in all of the V–V pairs at 3.86 Å and in all at 4.05 Å. The spins form (1 1 −1) layers 1.2 to 2.3 Å apart, two up and two down.", "This is the lowest state found from 13 collinear starts. The list's distances and energies, per V, are from rougher runs with fewer k-points, on the structure relaxed from parallel spins. With the two compared states relaxed and with the full k-points, this state lies 19.5 meV per V below parallel spins. The list leaves out further states, from −0.1 up."]}}